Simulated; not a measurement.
{"property": "core-level binding energies and their shifts (XPS)", "surface": "Ir(111), with a quarter layer of O in fcc hollows (2×2)", "species": "CF3 (trifluoromethyl radical), adsorbed whole. Its C is bonded to 1 O of the surface; 1 of its F is bonded to 1 Ir of the surface. Within the slab 2 Ir–O bonds opened.", "structure_from": "r²SCAN+rVV10 in our DFT code relaxed it, after a search with a learned potential. It's the lowest structure found in which the adsorbate stays whole, and its reactions, which may lead lower, weren't searched for. In that functional it lies at -2.56 eV from the clean slab and the free adsorbate.", "series": ["Core levels after adsorption of CFx on Ir(111), with a quarter layer of O in fcc hollows (2×2), changing the number of F"], "slab": "The slab was cut from the bulk crystal, with 4 atomic layers. The lowest 2 are held at the bulk's places. Here its cell has 64 Ir, 4 O, C and 3 F in all, on 1.02 nm², which makes 0.98 of the added species per nm².", "definition": "A binding energy is the energy that takes one electron out of that atom's core shell, with the other electrons relaxed and the nuclei held, as in the main line of an X-ray photoelectron spectrum (XPS). It counts from the Fermi level. For a shift from a gas, the clean face's work function is added. A shift is this line less the other, so that a positive one is a higher binding energy. Its initial-state part is the change in the depth of the shell's Kohn–Sham level without a hole, and its final-state part is the rest, which is negative where the hole is better screened. Satellites, multiplets and vibrations are left out.", "method": "Plane-wave PAW DFT in VASP 6.6.1, in r²SCAN, RPBE and PBEsol, all on that one structure, with a cutoff of 450 eV, real-space projectors, Gaussian smearing of 0.15 eV, a shifted 3×3 mesh, and the Coulomb kernel cut off across the vacuum. The PAW files are Ir, O, C and F. Each energy is the difference of two self-consistent total energies, with and without the hole (ΔSCF). The hole is spherical and has no spin, and the rest of the core is frozen. The runs have no spin. The electron goes to the Fermi level. Our own classical correction, for a charge and its mirror image with the calculated dipole, takes out the repulsion of the hole's periodic images. Charges are Bader's, from critic2, and count the hole's own. They're only a rough guide to a shift, since a hole makes its atom's basin swell, and the border between two atoms of one element moves easily. So a species' gain of Bader electrons overstates what the hole draws from the slab, most of all where its atom is bonded to the surface. A bond here is a distance within about 0.4 Å of the sum of two covalent radii.", "scale": "The calculation gives only differences, so each functional is made to match one measured line of each element, which no shift depends on: F 1s at 694.31 eV in HF gas (as given by Beach, 1985); C 1s at 290.84 eV in CH4 gas (as given by Wang and Chong, 2025); Ir 4f7/2 at 60.8 eV from the Fermi level in iridium (as given by the X-Ray Data Booklet); O 1s at 539.9 eV in H2O gas (as given by Ozaki et al., 2016).", "known_errors": "Our lab check was on faces of metals, clean and with atoms or small molecules. r²SCAN missed 19 measured shifts of the substrate's own top atoms by 0.07 eV on average, or 20% of their mean size (RPBE by 0.06 eV and PBEsol by 0.06 eV), and by 0.1 at most, and had the right sign in 15 of the 15 of 0.2 eV or more. It missed 34 binding energies by 0.20 eV on average, or 0.05% (RPBE by 0.26 eV and PBEsol by 0.27 eV), and by 0.7 at most. In a change of those from one species or surface to another it missed by 0.29 eV, or 23% of the changes' mean size. That met our own marks. It had no case like this one, with such a species on this sort of substrate, so these values' errors may be larger. On the molecules by which we chose the PAW files, r²SCAN's shifts differed on average from those of all-electron PySCF, whose whole core relaxes, by 0.03 eV for F (3%; 8 molecules; 0.01 eV in the final-state part alone), 0.05 eV for C (1%; 10 molecules; 0.03 eV in the final-state part alone) and 0.03 eV for O (2%; 8 molecules; 0.05 eV in the final-state part alone). No all-electron calculation has tested the frozen core of Ir. In tests on Al, Cu or Ru, a line moved by 0.02 eV on average and 0.07 at most with the holes twice as far apart, at the same coverage (6 holes, in PBEsol); by 0.01 eV on average and 0.02 at most with a finer k-mesh (6 holes, in PBEsol); by 0.04 eV on average and 0.14 at most with a cutoff of 600 eV and exact projectors (6 holes, in r²SCAN). At the top of a tall species the holes' distance moved one by 0.11 eV. No thicker slab of a metal was tested. No shift of a surface species from a free molecule was checked against measurements, and such a one also has the error of the face's vacuum level. The lines are for this coverage, and include the field of the species in the other cells. In three PBEsol tests outside metals, a quarter of the coverage moved a line by 0.14 to 0.37 eV, or 14 to 27% of the species' change to the vacuum level. A line also depends on its structure: bonds 0.02 Å shorter moved one molecule's Hf 4f by 0.22 eV.", "substrate": {"about": "Its own lines are of a hole in a supercell of 64 atoms of the bulk crystal, at the slab's calculated lattice. The scales' crystals have lattices of their own, so even a pure metal's line can differ a little from the one that sets its scale.", "binding_energy_eV": {"Ir 4f7/2": {"r²SCAN": 60.81, "RPBE": 60.81, "PBEsol": 60.81}}, "clean_face's_work_function_eV": {"r²SCAN": 5.71, "RPBE": 5.47, "PBEsol": 5.73}, "work_function_with_the_species_in_r²SCAN_eV": 6.07}, "lines": [{"line": "F 1s", "atom": "F1", "which_is": "F in CF3, bonded to C, and to Ir of the surface", "atoms_like_it_with_itself": 1, "bond_lengths_ang": {"C": [1.46], "surface Ir": [2.34]}, "height_over_the_clean_face's_outermost_heavy_atom_ang": 1.1, "binding_energy_eV": {"r²SCAN": 685.39, "RPBE": 685.31, "PBEsol": 685.35}, "shifts": [{"from": "free HF's F bonded to H", "eV": {"r²SCAN": -3.21, "RPBE": -3.53, "PBEsol": -3.23}, "initial-state_part_in_r²SCAN_eV": 1.49, "final-state_part_in_r²SCAN_eV": -4.7}], "in_r²SCAN": {"bader_charge_without_and_with_the_hole_e": [-0.62, 0.03], "species'_gain_of_bader_electrons_with_the_hole": 0.37, "correction_for_the_hole's_images_already_included_eV": -0.06}}, {"line": "C 1s", "atom": "C2", "which_is": "C in CF3, bonded to 3 F, and to O of the surface", "atoms_like_it_with_itself": 1, "bond_lengths_ang": {"F": [1.32, 1.37, 1.46], "surface O": [1.27]}, "height_over_the_clean_face's_outermost_heavy_atom_ang": 1.5, "binding_energy_eV": {"r²SCAN": 291.4, "RPBE": 291.08, "PBEsol": 291.1}, "shifts": [{"from": "free CH4's C bonded to 4 H", "eV": {"r²SCAN": 6.28, "RPBE": 5.71, "PBEsol": 6.0}, "initial-state_part_in_r²SCAN_eV": 8.76, "final-state_part_in_r²SCAN_eV": -2.48}], "in_r²SCAN": {"bader_charge_without_and_with_the_hole_e": [2.45, 1.26], "species'_gain_of_bader_electrons_with_the_hole": 1.13, "correction_for_the_hole's_images_already_included_eV": -0.07}}, {"line": "F 1s", "atom": "F3", "which_is": "F in CF3, bonded to C", "atoms_like_it_with_itself": 2, "bond_lengths_ang": {"C": [1.32]}, "height_over_the_clean_face's_outermost_heavy_atom_ang": 2.8, "binding_energy_eV": {"r²SCAN": 686.73, "RPBE": 686.7, "PBEsol": 686.69}, "shifts": [{"from": "free HF's F bonded to H", "eV": {"r²SCAN": -1.87, "RPBE": -2.15, "PBEsol": -1.89}, "initial-state_part_in_r²SCAN_eV": 1.43, "final-state_part_in_r²SCAN_eV": -3.3}], "in_r²SCAN": {"bader_charge_without_and_with_the_hole_e": [-0.65, 0.05], "species'_gain_of_bader_electrons_with_the_hole": 0.38, "correction_for_the_hole's_images_already_included_eV": -0.26}}, {"line": "Ir 4f7/2", "atom": "Ir4", "which_is": "surface Ir bonded to 9 Ir, and to F of the species", "atoms_like_it_with_itself": 1, "bond_lengths_ang": {"Ir": "2.66 to 2.75", "species F": [2.34]}, "height_over_the_clean_face's_outermost_heavy_atom_ang": -1.3, "binding_energy_eV": {"r²SCAN": 60.3, "RPBE": 60.3, "PBEsol": 60.33}, "shifts": [{"from": "the substrate's own line", "eV": {"r²SCAN": -0.5, "RPBE": -0.5, "PBEsol": -0.48}, "initial-state_part_in_r²SCAN_eV": -0.46, "final-state_part_in_r²SCAN_eV": -0.04}], "in_r²SCAN": {"bader_charge_without_and_with_the_hole_e": [0.09, -0.07], "correction_for_the_hole's_images_already_included_eV": 0.0}}, {"line": "O 1s", "atom": "O5", "which_is": "surface O bonded to Ir, and to C of the species", "atoms_like_it_with_itself": 1, "bond_lengths_ang": {"Ir": [2.08], "species C": [1.27]}, "height_over_the_clean_face's_outermost_heavy_atom_ang": 0.9, "binding_energy_eV": {"r²SCAN": 531.02, "RPBE": 531.02, "PBEsol": 531.13}, "in_r²SCAN": {"bader_charge_without_and_with_the_hole_e": [-1.15, -0.7], "correction_for_the_hole's_images_already_included_eV": -0.05}}], "agreement_of_the_functionals": {"shifts_whose_sign_they_agree_on": 4, "shifts_whose_sign_they_disagree_on": 0, "their_mean_span": "0.30 eV, or 10% of the shifts' mean size"}, "clean_face's_top_atoms'_binding_energies_in_r²SCAN_eV": ["O bonded to 3 Ir, 0.0 Å deep: 530.22", "Ir bonded to O and 9 Ir, 1.2 Å deep: 60.71", "Ir bonded to 9 Ir, 1.3 Å deep: 60.08", "Ir bonded to 12 Ir, 3.4 Å deep: 60.88"], "structure": {"about": "In Å, with z along the outward normal. The atoms with lines are numbered, and the rest of the species and the slab's nearest atoms follow.", "cell_ang": [[10.844, 0.0, 0.0], [-5.422, 9.391, 0.0], [0.0, 0.0, 21.0]], "atoms": ["F1 0.00 0.00 0.00", "C2 1.05 0.91 0.45", "F3 0.79 1.07 1.74", "Ir4 -0.12 -0.28 -2.32", "O5 1.08 2.00 -0.21", "F 2.16 0.12 0.37", "Ir 1.22 2.06 -2.28", "Ir 1.21 0.50 -4.49", "Ir -0.14 -1.85 -4.50", "Ir -1.49 0.49 -4.51", "Ir 2.59 -0.32 -2.35", "Ir -1.56 -2.61 -2.26", "Ir 1.27 -2.63 -2.27", "Ir -2.86 -0.35 -2.27", "Ir -1.49 2.10 -2.29", "O -2.85 1.26 -1.04", "Ir -0.15 4.38 -2.28", "O -0.15 -3.40 -1.04", "Ir 2.58 4.38 -2.34", "Ir 3.95 2.07 -2.35"]}, "run_times": ["the ground state of a slab in VASP, in PBEsol and then RPBE and then r²SCAN (72 atoms): 2,036 s on 16 vCPUs (AMD EPYC).", "a core hole of a slab in VASP, in PBEsol and then RPBE and then r²SCAN, 5 runs (72 atoms): 1,829 to 2,792 s each on 16 vCPUs (AMD EPYC, Intel Xeon)."]}